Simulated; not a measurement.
{"formula": "Li2AgTcF8", "space_group": "Cmmm", "property": "magnetic ground state among collinear orders", "method": {"name": "r²SCAN", "program": "dft", "known_error": "On insulators without a U in our tests, it told rightly whether a magnet has a net moment or is an antiferromagnet in 124 of 135, missed measured ordered moments by 0.4 μB on average, and gave an order to 9 of 22 that really have none. Its competing phases and elements may have used any of our builds. Put on one zero, their energies agreed within 0.13 meV per atom in nine of ten, but about one magnetic run in fifty ended in another state."}, "notes": ["The moments are spins alone, and a site's is that within a sphere whose radius is about 0.4 of its atom's shortest bond. That holds only a third to three quarters of a 4d or 5d ion's spin.", "A label such as F1 counts that element's sites, in the structure's order."], "caution": "Some of these results are doubtful; see the notes after them.", "structure": {"cell": {"a": 6.537, "b": 6.552, "c": 6.775}, "sites": [["Li", "4k", 0, 0, 0.2315], ["Ag", "2b", 0.5, 0, 0], ["Tc", "2c", 0.5, 0, 0.5], ["F", "4i", 0, 0.1896, 0], ["F", "4j", 0, 0.2062, 0.5], ["F", "8o", 0.2999, 0, 0.2889]], "relaxed_in": "r²SCAN", "starting_structure": "a calculated one from the Alexandria database"}, "values": {"magnetic_order": "antiferromagnetic", "kind_of_order_is_decided_in_this_method": true, "net_moment_μB_per_formula_unit": 0.0, "site_moments_μB": {"Ag": [0.49, -0.49], "Tc": [1.66, -1.66], "F1": [0.11, -0.11], "F2": [0.08, -0.08]}, "list_of_orders": [{"order": "the ground state's order (spins opposed in half of the Tc–Tc pairs at 4.63 Å and none at 6.77 Å)", "energy_meV_per_magnetic_atom": -11.9}, {"order": "parallel spins on Tc with Ag opposed", "energy_meV_per_magnetic_atom": 0}, {"order": "spins opposed in all of the Tc–Tc pairs at 4.63 Å and none at 6.77 Å", "energy_meV_per_magnetic_atom": 1.2}, {"order": "spins opposed in half of the Tc–Tc pairs at 4.63 Å and all at 6.77 Å", "energy_meV_per_magnetic_atom": 58}]}, "ground_state": {"method": "r²SCAN", "program": "dft", "energy_above_hull_meV_per_atom": 36}, "notes_on_the_results": {"notes": ["By their coarse meshes of k-points, the list's energies can be several meV off.", "Spins are opposed in half of the Tc–Tc pairs at 4.63 Å and in all at 6.54 Å. The spins form alternating (110) layers, 4.6 Å apart.", "This is the lowest state found from 14 collinear starts. The list's distances and energies, per Tc, are from rougher runs with fewer k-points, on the structure relaxed from parallel spins. With the full k-points, and relaxed only where that promised a gain, this state lies 12.1 meV per Tc below the state whose large Tc spins are parallel. Relaxing this order promised next to no gain, so its structure is the one to which the parallel start relaxed. The list leaves out further states, from +72 up.", "Without a U, the gap in r²SCAN of a compound with moments on an open d shell can be several times too narrow."]}}